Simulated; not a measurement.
{"formula": "MgNiAu2", "space_group": "P4/mmm", "property": "plasma frequency and Fermi velocity", "method": {"name": "r²SCAN", "program": "The DFT code and BoltzTraP2 26.3.1", "known_error": "In our tests on 28 metals, its plasma frequencies missed the measured ones by 13% in the median and were mostly too high, most of all in the magnets Fe and FeSn, at 1.7 and 2.6 times the measured."}, "notes": ["BoltzTraP2 interpolated the bands from 729 irreducible k-points. The sums over the Fermi surface are at 300 K, without spin–orbit coupling. The plasma frequency is Drude's, unscreened. All electrons are taken to have one mean free path λ, which isn't calculated. Correlations that make electrons heavier are left out."], "values": {"plasma_frequency_eV": 5.27, "rms_fermi_velocity_1e5_m_per_s": 8.38, "resistivity_times_mean_free_path_1e-16_ohm_m2": 15.3, "lowest_plasma_frequency_eV": 3.93, "highest_plasma_frequency_eV": 5.83, "resistivity_times_mean_free_path_along_best_axis_1e-16_ohm_m2": 12.6, "resistivity_times_mean_free_path_along_worst_axis_1e-16_ohm_m2": 26.8}, "structure": {"cell": {"a": 4.03, "c": 3.755}, "sites": [["Mg", "1a", 0, 0, 0], ["Ni", "1c", 0.5, 0.5, 0], ["Au", "2e", 0, 0.5, 0.5]], "relaxed_in": "r²SCAN", "starting_structure": "a calculated one from the Alexandria database"}, "ground_state": {"method": "r²SCAN", "program": "dft", "energy_above_hull_meV_per_atom": 52, "magnetic_order": "none"}, "notes_on_the_results": {"notes": ["The plasma frequency is 5.83 eV in the ab plane and 3.93 along c, with a root mean square of 5.27. On their own k-mesh, these sums have 0.23 states per eV and atom at the Fermi level.", "The resistivity times λ is 12.6 × 10⁻¹⁶ Ω m² in the ab plane and 26.8 along c, with a harmonic mean of 15.3."]}, "run_times": {"this_property": ["r²SCAN single point with band energies, 5 runs (4 atoms, 686 k-points): from 10 s (bands at 125 k-points) to 17 s (bands at 320 k-points) on 4 vCPUs (AMD EPYC), summing to 67 s.", "BoltzTraP2, band interpolation and Boltzmann transport, 3 runs (4 atoms, 5 bands): from 10 s (125 irreducible k-points) to 17 s (729 irreducible k-points) on 4 vCPUs (AMD EPYC), summing to 38 s.", "Together these used 7.0 vCPU-minutes."]}}